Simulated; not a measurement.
{"title": "Selective deposition: a molecule's loss from a full layer of EtOH [ethanol] on amorphous TiO₂ with 4.1 OH per nm², by H₂ [hydrogen]", "notation": "A star marks what is bound to the surface. Where an atom or a bond is called the face's, it may be the layer's.", "scope": "Only a few sorts of loss were searched, and “the by-product” is whatever leaves the layer. No other isomer of what leaves was searched.", "series": [{"series": "Selective deposition: a molecule's loss from a layer of EtOH [ethanol] on each surface, by H₂ [hydrogen]", "what_changes": "the surface"}, {"series": "Selective deposition: a molecule's loss from a layer of each inhibitor on amorphous TiO₂ with 4.1 OH per nm², by H₂ [hydrogen]", "what_changes": "the inhibitor"}, {"series": "Selective deposition: a molecule's loss from a layer of EtOH [ethanol] on amorphous TiO₂ with 4.1 OH per nm², by each co-reactant", "what_changes": "the co-reactant"}], "method": {"slab": "The slab is a free film of fixed area, which a learned potential quenched from the melt and r²SCAN+rVV10 relaxed. Its lower part is held, and its back is bare. r²SCAN+rVV10 chose the places of three split water molecules on top, and found none of the potential's annealed forms lower. It carries a layer of C₂H₅O from EtOH, held by O–Ti bonds, in place of some of the face's OH (EtOH + OH* → C₂H₅O* + H₂O), with 6 in the cell, or 4.1 per nm². Learned potentials proposed that packing, and it's full by our own criterion. For each sort of loss up to three molecules were tried, from the half that the potential finds better held (or the nearest pairs, for a disulfide), and the easiest is given. A weaker one may go sooner, and the last ones later. For this record DFT relaxed all but the 47 held atoms of the slab's 153 (Ti₃₆C₁₂H₃₀O₇₅), in a periodic cell of 13.00 by 13.00 Å at 120° (1.46 nm²) that is 30 Å high.", "dft": "Plane-wave PAW DFT, with a cutoff of 540 eV (around which the plane waves fade out), the Γ point alone, Gaussian smearing of 0.01 eV and a dipole correction. Each gas is one molecule in a box, at the same cutoff. Structures were converged on r²SCAN+rVV10's own forces, to 0.03 eV/Å unless a doubt says otherwise, by our optimiser, in which a learned potential only chooses the next point. Each energy is then a single point with a search for lower electronic states, magnetic ones included. The values in HSE06-D3(BJ), optB88-vdW, rev-vdW-DF2 and ωB97M-V are such single points on r²SCAN+rVV10's structures, and not those methods' own minima or saddles.", "search_for_poses": "The bound state is the lowest unreacted one that the searches for reactions met, so only places near the reacting sites were tried.", "search_for_reactions": "The sorts of reaction were chosen by rule, from the molecule's groups and the face's sites. Each was searched with the potential PET-MAD (PET-MAD-S 1.6, learned from r²SCAN without spin), with D3(BJ) added, from many docked starts at a few sites of each kind, by climbing from half-made bonds and by driving them. DFT followed the likeliest paths of the likeliest sorts, going by their tops and by how firmly their products are held. A product is its own path's, and a lower one may lie at another site. A saddle has a negative curvature in DFT, and was followed down on both sides. No barrier was searched for between the gas, the bound state and a path's own start. A lower path, or another reaction altogether, may exist.", "warnings": "The optimiser's points go through the program's interface for dynamics, which can warn of a trajectory's energy whenever the search jumps to an unrelated structure. A real change of electronic state at a given structure shows against its single point, and is then listed as a doubt.", "states": "All of these are r²SCAN+rVV10's, unless a key names another method. An atom's number is its place in the cell, and a bonded neighbour is any atom within about 1.3 times the sum of the covalent radii, which at a saddle can be a mere contact. Energies count from the surface before the step, with any arriving gas far away. An imaginary wavenumber is from DFT's curvature along a direction that the optimiser's model gave, so its size is a lower limit. A slab's gap and edges are those of the whole thin slab at its k-points, surface states and underside included, so they aren't the material's own. Where a molecule has no bound empty level, its LUMO is a state of its box. The dipole is the whole cell's, and is positive where its positive end is on top. Lists of vibrations hold the other atoms still, and so can give a smaller imaginary one. Positions are those of the molecule and the atoms that hold it, with the vacuum along +z."}, "known_errors": ["This method's transition states missed our check against measurements: r²SCAN+rVV10 put 18 of 19, mostly of small molecules on silicon and metals, lower against the gas than experiments do, and was off by 0.38 eV on average (76% of their mean size, or 3.7 decades in a rate at 250 °C), and rev-vdW-DF2 by 0.30 eV (59%). A second check judged r²SCAN+rVV10's mean errors by pass marks that we fixed beforehand. Its measurements are mostly of small molecules, and its desorptions mostly of weakly bound ones, near 200 K. The 55 free-energy barriers to desorption from metals were 22% off, mostly too high, which passes, but is no better than guessing one value for all (rev-vdW-DF2 was 30% off, mostly too low, and misses). Without Au and Ag r²SCAN+rVV10's error is 32%, which would miss. The 31 on bare oxides and graphite were 18% off, which passes (rev-vdW-DF2 was 29% off, and misses). The 20 prefactors of desorption were 1.5 decades off, mostly too high, which only just passes, but is no better than guessing one value for all. The 16 free-energy barriers to a first reaction on metals were 26% off, mostly too low, which misses (rev-vdW-DF2 was 26% off, mostly too low, and misses). The 14 free-energy barriers to a layer's decomposition on metals were 51% off, mostly too high, which misses, and is no better than guessing one value for all (rev-vdW-DF2 was 50% off, and misses). The worst was four times too high, in a perfect layer that left its fragments no free site, and 3 more layers gave no value. The 10 chances that a precursor reacts at a collision were 4.2 decades off, too high in 8, which misses, and is no better than guessing one value for all (rev-vdW-DF2 was 4.0 decades off, too high in 8, and misses). About half of those references are our estimates from the dose that saturates a face, whereas the calculation is for its best site. The 12 chances that H₂ or CH₄ reacts at a collision with a metal were 1.6 decades off, too high in 12, which passes (rev-vdW-DF2 was 1.0 decades off, too high in 10, and passes). The 43 full layers' densities were 27% off, which misses. On metals the outcome was right for 42 of 43 molecules that react on heating, and 18 of 27 that leave whole, which misses. Another 5 of its slowest cases hadn't ended. No rate was checked for a precursor of Mo, Ru or Hf, on a native oxide, or for any precursor on a layer.", "Outside the rates, energies are electronic ones, extrapolated to no smearing, with no zero-point, thermal or entropy terms and no spin–orbit coupling. They hold for this slab and coverage, and the slab's size wasn't varied for this case.", "The layer is one small, perfect patch, and its neighbours' rearranging adds noise to every energy. A molecule beside a gap, a step or an earlier loss may go much sooner. One that has made further bonds to the face or to its neighbours, which this layer leaves out, may go much later.", "These are calculated steps on ideal slabs, and no forecast of whether or where a film grows, even where the methods agree. A rule that we built on such steps called 22 of 50 published cases of selective deposition rightly (44%), where always saying “no selectivity” gets 25."], "doubts": ["Some of these results are doubtful; see the notes after them."], "binding": {"value": {"quantity": "adsorption energy, which is negative where it binds. With its sign turned it's the barrier to desorption, if none lies in the way of adsorption", "eV": {"r²SCAN+rVV10": -0.09, "HSE06-D3(BJ)": -0.11, "optB88-vdW": -0.11, "rev-vdW-DF2": -0.08, "ωB97M-V": -0.11}, "agreement": "The slab's 5 methods with dispersion agree on the sign, and span 0.03 eV, about a value near zero."}, "held_by": "no bond or hydrogen bond, going by distances", "shortest_distances_Å": {"its H to the face's Ti": 3.34}, "states": {"the surface alone": {"bonded_neighbours_Å": {"Ti28": "O87 1.80, O14 1.82, O38 1.82, O124 2.03, O132 2.12"}, "bader_charges_e": {"Ti28": 2.29}, "gap_eV": {"r²SCAN+rVV10": 2.99, "HSE06-D3(BJ)": 4.15}, "band_edges_from_the_vacuum_eV": {"r²SCAN+rVV10": {"highest_filled": -6.23, "lowest_empty": -3.24}, "HSE06-D3(BJ)": {"highest_filled": -6.97, "lowest_empty": -2.81}}, "dipole_e_Å": 1.33}, "the free molecule": {"bonded_neighbours_Å": {"H154": "H155 0.74", "H155": "H154 0.74"}, "bader_charges_e": {"H154": 0.0, "H155": 0.0}, "homo_lumo_gap_eV": {"r²SCAN+rVV10": 10.91, "HSE06-D3(BJ)": 11.49}}, "the bound molecule": {"bonded_neighbours_Å": {"Ti28": "O87 1.80, O14 1.82, O38 1.82, O124 2.04, O132 2.12", "H154": "H155 0.75", "H155": "H154 0.75"}, "bader_charges_e": {"Ti28": 2.29, "H154": -0.01, "H155": 0.01, "sum over the atoms from the gas": 0.0}, "gap_eV": {"r²SCAN+rVV10": 2.98, "HSE06-D3(BJ)": 4.15}, "dipole_e_Å": 1.32}}, "vibrations": {"method": "r²SCAN+rVV10, harmonic, with imaginary wavenumbers written as negative", "moving_atoms": "H2", "zero_point_energy_less_the_reactants_eV": 0.05, "wavenumbers_per_cm": [4367, 326, 233, 187, 102, 72]}, "positions_Å": "O14 3.54 10.63 14.17; Ti28 2.83 10.14 15.76; O38 4.14 9.12 16.51; O87 1.52 8.92 15.59; O124 3.26 11.69 17.01; O132 1.34 11.64 15.62; H154 2.03 8.84 18.77; H155 1.34 8.88 18.48"}, "reactions": [{"sort": "the group's replacement by the co-reactant", "equation": "C₂H₅O* + H₂ → EtOH + H*", "reacting_bonds": {"where_the_path's_search_began": "at a Ti atom bonded to five O, for the first molecule that was tried", "bonds_to_form": ["H155–O148", "H154–Ti98"], "bonds_to_break": ["H154–H155"], "bonds_free_to_break_or_stay": ["O148–Ti98"]}, "outcome": "One saddle was found on the path.", "values": [{"quantity": "barrier, from the bound molecule to the highest saddle", "eV": {"r²SCAN+rVV10": 1.35, "HSE06-D3(BJ)": 1.34, "optB88-vdW": 1.48, "rev-vdW-DF2": 1.42, "ωB97M-V": 1.48}, "agreement": "The slab's 5 methods with dispersion span 0.14 eV, or 10% of r²SCAN+rVV10's value."}, {"quantity": "energy of the highest saddle, from the reactants apart", "eV": {"r²SCAN+rVV10": 1.26, "HSE06-D3(BJ)": 1.23, "optB88-vdW": 1.38, "rev-vdW-DF2": 1.34, "ωB97M-V": 1.37}, "agreement": "The slab's 5 methods with dispersion agree on the sign, and span 0.15 eV, or 12% of r²SCAN+rVV10's value."}, {"quantity": "reaction energy with all the products on the surface, from the reactants apart", "eV": {"r²SCAN+rVV10": 1.05, "HSE06-D3(BJ)": 0.92, "optB88-vdW": 1.18, "rev-vdW-DF2": 1.17, "ωB97M-V": 0.91}, "agreement": "The slab's 5 methods with dispersion agree on the sign, and span 0.27 eV, or 26% of r²SCAN+rVV10's value."}, {"quantity": "reaction energy with the by-product in the gas, from the reactants apart", "eV": {"r²SCAN+rVV10": 1.56, "HSE06-D3(BJ)": 1.35, "optB88-vdW": 1.69, "rev-vdW-DF2": 1.52, "ωB97M-V": 1.41}, "agreement": "The slab's 5 methods with dispersion agree on the sign, and span 0.34 eV, or 22% of r²SCAN+rVV10's value."}, {"quantity": "desorption energy of the by-product, which includes the surface's relaxation afterwards, with no barrier searched for", "eV": {"r²SCAN+rVV10": 0.51, "HSE06-D3(BJ)": 0.43, "optB88-vdW": 0.51, "rev-vdW-DF2": 0.36, "ωB97M-V": 0.5}, "agreement": "The slab's 5 methods with dispersion agree on the sign, and span 0.15 eV, or 29% of r²SCAN+rVV10's value."}], "states": [{"state": "the path's start", "is": "a minimum", "energy_eV": -0.09, "lengths_Å": {"H155–O148": 2.74, "H154–Ti98": 4.18, "H154–H155": 0.75, "O148–Ti98": 1.86}, "bonded_neighbours_Å": {"Ti98": "O11 1.77, O87 1.82, O148 1.86, O70 1.97, O140 2.15", "O148": "C147 1.41, Ti98 1.86", "H154": "H155 0.75", "H155": "H154 0.75"}, "bader_charges_e": {"Ti98": 2.3, "O148": -1.15, "H154": -0.01, "H155": 0.01, "sum over the atoms from the gas": 0.0}, "gap_eV": {"r²SCAN+rVV10": 2.98, "HSE06-D3(BJ)": 4.15}, "dipole_e_Å": 1.32}, {"state": "the saddle", "is": "a saddle", "energy_eV": 1.26, "lengths_Å": {"H155–O148": 1.2, "H154–Ti98": 1.94, "H154–H155": 1.04, "O148–Ti98": 2.13}, "angles_deg": {"H154–H155–O148": 149, "Ti98–O148–H155": 67, "H155–H154–Ti98": 79, "O148–Ti98–H154": 64}, "imaginary_wavenumber_per_cm": 1040, "bonded_neighbours_Å": {"Ti98": "O87 1.79, O11 1.84, O70 1.88, O148 2.13, O140 2.17, H154 1.94, H155 2.01", "O148": "H155 1.20, C147 1.42, Ti98 2.13", "H154": "Ti98 1.94", "H155": "O148 1.20, Ti98 2.01"}, "bader_charges_e": {"Ti98": 2.29, "O148": -1.16, "H154": -0.43, "H155": 0.42}, "gap_eV": {"r²SCAN+rVV10": 2.46, "HSE06-D3(BJ)": 3.55}, "dipole_e_Å": 1.32}, {"state": "the path's end", "is": "a minimum", "energy_eV": 1.05, "lengths_Å": {"H155–O148": 0.97, "H154–Ti98": 1.77, "H154–H155": 1.78, "O148–Ti98": 2.31}, "bonded_neighbours_Å": {"Ti98": "H154 1.77, O87 1.80, O70 1.84, O11 1.91, O140 2.19, O148 2.31", "O148": "H155 0.97, C147 1.44, Ti98 2.31", "H154": "Ti98 1.77", "H155": "O148 0.97"}, "bader_charges_e": {"Ti98": 2.24, "O148": -1.16, "H154": -0.48, "H155": 0.58}, "gap_eV": {"r²SCAN+rVV10": 2.46, "HSE06-D3(BJ)": 3.54}, "dipole_e_Å": 1.45}, {"state": "the surface after the step", "is": "a minimum", "lengths_Å": {"H154–Ti98": 1.74}, "bonded_neighbours_Å": {"Ti98": "H154 1.74, O11 1.77, O87 1.82, O70 1.90, O140 2.15", "H154": "Ti98 1.74"}, "bader_charges_e": {"Ti98": 2.2, "H154": -0.48}, "gap_eV": {"r²SCAN+rVV10": 2.49, "HSE06-D3(BJ)": 3.56}, "band_edges_from_the_vacuum_eV": {"r²SCAN+rVV10": {"highest_filled": -5.87, "lowest_empty": -3.38}, "HSE06-D3(BJ)": {"highest_filled": -6.49, "lowest_empty": -2.93}}, "dipole_e_Å": 1.21}, {"state": "the leaving gas", "is": "a molecule of C₂H₆O", "lengths_Å": {"H155–O148": 0.96}, "bonded_neighbours_Å": {"O148": "H155 0.96, C147 1.43", "H155": "O148 0.96"}, "bader_charges_e": {"O148": -1.11, "H155": 0.56}, "homo_lumo_gap_eV": {"r²SCAN+rVV10": 6.36, "HSE06-D3(BJ)": 6.98}}], "vibrations_at_its_top": {"method": "r²SCAN+rVV10, harmonic, with imaginary wavenumbers written as negative", "moving_atoms": "C2H7OTi", "zero_point_energy_less_the_reactants_eV": 0.12, "wavenumbers_per_cm": [3099, 3088, 3021, 3014, 2989, 1799, 1640, 1497, 1478, 1473, 1392, 1376, 1340, 1288, 1155, 1107, 1058, 967, 883, 794, 714, 500, 422, 371, 346, 305, 221, 194, 167, 137, 83, 61, -1041]}, "positions_Å": {"the saddle": "O11 -1.14 9.09 13.98; O70 0.62 7.03 13.89; O87 1.40 9.11 15.50; Ti98 -0.10 8.17 15.20; O140 -1.63 6.70 15.63; C146 -2.86 9.66 18.40; C147 -2.55 9.26 16.97; O148 -1.16 9.17 16.76; H149 -2.39 10.61 18.65; H150 -2.50 8.91 19.10; H151 -3.94 9.76 18.54; H152 -3.05 8.31 16.74; H153 -2.94 10.00 16.26; H154 0.24 7.54 17.00; H155 -0.51 8.25 17.16", "the surface after the step": "O11 -0.98 9.35 14.22; O70 0.58 6.97 13.82; O87 1.60 8.93 15.51; Ti98 -0.02 8.18 15.16; O140 -1.62 6.83 15.61; H154 -0.30 8.31 16.87"}}], "rates": {"about": "Rates are by transition-state theory, from each named method's energies on r²SCAN+rVV10's structures, with a value for each temperature. The spread is the range of the methods' logarithms. rev-vdW-DF2 and optB88-vdW are close kin, so their agreement shows little. Gases are ideal, with their translation, rigid rotation, symmetry number and spin. Calculated vibrations are r²SCAN+rVV10's harmonic ones, of the whole molecule and of the surface's light atoms that it engages. A small imaginary one counts as real, and any under 50 cm⁻¹ is raised to that. Every site is taken to cover 0.2 nm², to match the calculated one, to ignore its neighbours and to trap each molecule that strikes it while it's empty. Desorption follows from that by detailed balance. “At once” marks a constant over kT/h, about 10¹³ s⁻¹, where this theory fails and no spread is given. A reaction's rate is how fast an unreacted site is converted for good, if that were its only reaction. A layer's group that leaves as a molecule counts as lost only once it's in the gas. The rate includes the wait for a molecule, so it can't exceed the collisions, and methods that all reach that limit may still differ on the barrier. Tunnelling, other conformers and a weakly bound molecule's free gliding are left out, so the spread isn't the whole error. These are single steps on an ideal face, and not rates of growth.", "celsius": [150, 250, 350, 450], "gas_pressure_Pa": 10, "log10_collisions_with_a_site_per_second": [5.3, 5.2, 5.2, 5.1], "the_whole_molecule": {"vibrations": "calculated", "entropy_of_adsorption_J_per_mol_K_at_250_C_and_1_bar": -70, "desorption": {"log10_prefactor_per_second_at_250_C": 12.7, "arrhenius_activation_energy_eV_at_250_C": {"optB88-vdW": 0.01, "HSE06-D3(BJ)": 0.02, "ωB97M-V": 0.02}, "log10_rate_constant_per_second": {"r²SCAN+rVV10": [12.7, 12.7, 12.7, 12.7], "rev-vdW-DF2": [12.8, 12.8, 12.8, 12.7], "optB88-vdW": [12.5, 12.5, 12.6, 12.5], "HSE06-D3(BJ)": [12.4, 12.5, 12.5, 12.5], "ωB97M-V": [12.5, 12.5, 12.5, 12.5], "spread": [0.4, 0.3, 0.3, 0.2]}}, "log10_share_of_sites_taken_if_it_did_not_react": {"r²SCAN+rVV10": [-7.4, -7.5, -7.5, -7.5], "rev-vdW-DF2": [-7.6, -7.6, -7.6, -7.6], "optB88-vdW": [-7.2, -7.3, -7.4, -7.4], "HSE06-D3(BJ)": [-7.2, -7.3, -7.3, -7.4], "ωB97M-V": [-7.2, -7.3, -7.4, -7.4], "spread": [0.4, 0.3, 0.3, 0.2]}}, "reactions": [{"equation": "C₂H₅O* + H₂ → EtOH + H*", "vibrations": "calculated", "over_its_transition_state_from_the_bound_molecule": {"log10_prefactor_per_second_at_250_C": 10.0, "arrhenius_activation_energy_eV_at_250_C": {"r²SCAN+rVV10": 1.32, "rev-vdW-DF2": 1.39, "optB88-vdW": 1.46, "HSE06-D3(BJ)": 1.32, "ωB97M-V": 1.45}, "log10_rate_constant_per_second": {"r²SCAN+rVV10": [-5.8, -2.7, -0.7, 0.8], "rev-vdW-DF2": [-6.6, -3.4, -1.3, 0.3], "optB88-vdW": [-7.4, -4.1, -1.8, -0.2], "HSE06-D3(BJ)": [-5.7, -2.7, -0.7, 0.8], "ωB97M-V": [-7.3, -4.0, -1.8, -0.2], "spread": [1.7, 1.4, 1.1, 1.0]}}, "log10_reverse_rate_constant_per_second": {"r²SCAN+rVV10": [11.8, 12.0, 12.1, 12.2], "rev-vdW-DF2": [12.2, 12.3, 12.4, 12.5], "optB88-vdW": [11.9, 12.1, 12.2, 12.3], "HSE06-D3(BJ)": [10.4, 10.9, 11.2, 11.5], "ωB97M-V": [8.7, 9.5, 10.1, 10.5], "spread": [3.5, 2.8, 2.3, 2.0]}, "desorption_of_its_by_product": {"log10_rate_constant_per_second": {"r²SCAN+rVV10": [12.6, "at once", "at once", "at once"], "rev-vdW-DF2": ["at once", "at once", "at once", "at once"], "optB88-vdW": [12.6, "at once", "at once", "at once"], "HSE06-D3(BJ)": ["at once", "at once", "at once", "at once"], "ωB97M-V": [12.7, "at once", "at once", "at once"]}}, "log10_chance_that_a_colliding_molecule_reacts_before_it_leaves": {"r²SCAN+rVV10": [-18.5, -15.5, -13.4, -11.9], "rev-vdW-DF2": [-19.4, -16.2, -14.0, -12.5], "optB88-vdW": [-20.0, -16.6, -14.4, -12.7], "HSE06-D3(BJ)": [-18.2, -15.2, -13.2, -11.7], "ωB97M-V": [-19.8, -16.5, -14.3, -12.7], "spread": [1.8, 1.4, 1.2, 1.0]}, "log10_rate_per_site_per_second": {"r²SCAN+rVV10": [-13.3, -10.2, -8.2, -6.8], "rev-vdW-DF2": [-14.2, -11.0, -8.9, -7.3], "optB88-vdW": [-14.7, -11.4, -9.2, -7.6], "HSE06-D3(BJ)": [-12.9, -10.0, -8.0, -6.6], "ωB97M-V": [-14.5, -11.3, -9.1, -7.5], "spread": [1.8, 1.4, 1.2, 1.0]}}]}, "notes_on_the_results": {"doubts": ["This is one patch of 1.5 nm² of one glass, whose sites differ from each other and from other patches'. It has a hollow about 5 Å deep. In r²SCAN+rVV10 its three water molecules gain 1.35, 1.05 and 0.44 eV in turn, so the last is too weakly bound to stay even in moist air, and the second would probably desorb in a hot, dry reactor.", "The layer is crowded, in that its weakest molecule gains 0.5 eV less than a lone one in r²SCAN+rVV10. Any one molecule's loss can relieve that, so a fast loss may only thin the layer."]}, "run_times": ["r²SCAN+rVV10 relaxation, with the learned potential PET-MAD choosing the steps, 6 runs (146 to 155 atoms): 54 to 320 s each on 16 vCPUs (AMD EPYC, Intel Xeon).", "r²SCAN+rVV10 single point, with a search for lower electronic states, 9 runs (146 to 155 atoms): 108 to 458 s each on 16 vCPUs (AMD EPYC, Intel Xeon).", "r²SCAN+rVV10 relaxation of a molecule in the DFT code, with the learned potential PET-MAD choosing the steps, 2 runs (2 to 9 atoms): 13 to 64 s each on 8 vCPUs (AMD EPYC, Intel Xeon).", "r²SCAN+rVV10 single point of a molecule in the DFT code, with a search for lower electronic states, 2 runs (2 to 9 atoms): 18 to 68 s each on 8 vCPUs (AMD EPYC, Intel Xeon).", "search for the step's paths with the learned potential PET-MAD and D3(BJ) (155 atoms): 1,696 s on 32 vCPUs (Intel Xeon).", "r²SCAN+rVV10 search for saddles and their ends in the DFT code, with the learned potential PET-MAD choosing the steps (155 atoms): 1,538 s on 16 vCPUs (Intel Xeon).", "anneals by molecular dynamics, and relaxations with a learned potential, and not DFT (146 atoms): 27 s on one shared H100.", "rev-vdW-DF2 single point of a molecule in the DFT code, with a search for lower electronic states, 2 runs (2 to 9 atoms): 10 to 60 s each on 8 vCPUs (AMD EPYC, Intel Xeon).", "optB88-vdW single point of a molecule in the DFT code, with a search for lower electronic states, 2 runs (2 to 9 atoms): 10 to 58 s each on 8 vCPUs (AMD EPYC, Intel Xeon).", "HSE06-D3(BJ) single point of a molecule in the DFT code, with a search for lower electronic states, 2 runs (2 to 9 atoms): 9 to 52 s each on 8 vCPUs (AMD EPYC, Intel Xeon).", "ωB97M-V single point of a molecule in the DFT code, with a search for lower electronic states, 2 runs (2 to 9 atoms): 25 to 118 s each on 8 vCPUs (AMD EPYC, Intel Xeon).", "rev-vdW-DF2 single point, with a search for lower electronic states (153 atoms): 77 s on 16 vCPUs (Intel Xeon).", "optB88-vdW single point, with a search for lower electronic states (153 atoms): 99 s on 16 vCPUs (Intel Xeon).", "HSE06-D3(BJ) single point, with a search for lower electronic states (153 atoms): 21 s on one H100.", "ωB97M-V single point, with a search for lower electronic states (153 atoms): 54 s on one H100.", "rev-vdW-DF2 single points on 4 structures in the DFT code, with a search for lower electronic states (155 atoms): 227 s on 16 vCPUs (AMD EPYC).", "optB88-vdW single points on 4 structures in the DFT code, with a search for lower electronic states (155 atoms): 452 s on 16 vCPUs (Intel Xeon).", "HSE06-D3(BJ) single points on 4 structures in the DFT code, with a search for lower electronic states (155 atoms): 98 s on one H100.", "ωB97M-V single points on 4 structures in the DFT code, with a search for lower electronic states (155 atoms): 198 s on one H100.", "r²SCAN+rVV10 force constants by finite differences in the DFT code, 6 runs (146 to 155 atoms): 287 to 1,426 s each on 16 vCPUs (AMD EPYC, Intel Xeon).", "r²SCAN+rVV10 force constants by finite differences in the DFT code, 2 runs (2 to 9 atoms): 25 to 561 s each on 8 vCPUs (AMD EPYC, Intel Xeon)."]}